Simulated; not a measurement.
{"reaction": "[Hf(OH)₄(H₂O)₂] + C₆H₈O₇ ⇌ [Hf(C₆H₅O₇)(OH)(H₂O)₃] + 2 H₂O", "what": "Exchange of hydroxide, oxide or water for C₆H₈O₇, to give Hf(IV) with 1 × citrate, at a net charge of 0", "ligand": {"name": "citrate", "as_a_neutral_molecule": "C₆H₈O₇", "SMILES_without_its_movable_protons,_and_with_its_donors_numbered": "[O-:1]C(CC([O-:4])=[O:5])(CC([O-:6])=[O:7])C([O-:2])=[O:3]"}, "about": "An equilibrium in water at 25 °C and infinite dilution, of the sort that decides what wet etches, cleans and polishes dissolve and keep in solution. A complex here has one central atom, and is given in its lowest form found, with whatever number of bound waters that has. Ions and ligands are crossed to fill series, so many of these species would really precipitate, polymerise or react further, or form too slowly to be seen, and none of that is considered.", "series": ["Exchange of hydroxide, oxide or water for C₆H₈O₇, to give M(IV) with 1 × citrate, at a net charge of 0", "Exchange of hydroxide, oxide or water for L, with a charge of 0, to give Hf(IV) with 1 × L, at a net charge of 0", "Exchange of hydroxide, oxide or water for C₆H₈O₇, to give Hf(IV) with n × citrate, at a net charge of 0", "Exchange of hydroxide, oxide or water for C₆H₈O₇, to give Hf(IV) with 1 × citrate, at a net charge of q"], "method": {"solvent": "There are two models of the water, both inside a continuum. The fuller one gives each solute 12 explicit outer waters, beyond any that are bound to its centre. The other has no outer waters. The continuum has no hydrogen bonds, and hydrates small or highly charged ions too weakly, so without outer waters a reaction that neutralises charge is often too favourable by many powers of ten.", "structures": "The learned potential OrbMol-v2, with a cheap continuum and corrections from DFT, searched the number of bound waters, the donors, the protons' places, the shape and the conformation. The lowest forms were then relaxed in B3LYP-D4 by PySCF, in C-PCM water with SMD's radii, with def2-SVP on H to F, def2-TZVP on heavier atoms (less the main groups' f functions), and diffuse functions on N, chalcogens and halogens. They were ranked by their free energy in ωB97M-V, the main method, less 8 kJ/mol for each bound water, which is our estimate of its gain from outer waters. The lowest was given outer waters, as were any close second and any likely form with one or two more bound waters, which may last only among outer ones. The lowest of those was then taken, by that method and the potential's vibrations, or by DFT's own where those were in doubt. It's used in every method. The model with no outer waters uses the form from which that cluster was begun, which needn't be its own lowest. Except under its clusters, a species is described below as it is with no outer waters.", "outer_waters": "The learned potential searched about 250 arrangements of the outer waters on that form, and B3LYP-D4 relaxed the whole of the likeliest cluster in which the solute keeps its protons and ligands. Its vibrations are from one-sided differences of DFT's forces, less the potential's estimate of their anharmonic error. A solute X has the chemical potential of X(H₂O)₁₂, less that of (H₂O)₁₂ at a twelfth of the liquid's concentration. One minimum so stands for the liquid's many arrangements. Bound waters may come off as it relaxes, which leaves more than 12 outer ones, and those further ones are subtracted at water's own chemical potential. The solute's conformation isn't searched again among the waters, so it may keep an inner hydrogen bond that they would really open. A free ligand, or an ion with only water's ligands, usually has the mean of two or three independent searches. Any CCSD(T) value with outer waters is ωB97M-V's, plus what CCSD(T) changes in the reaction without them, in which each proton is for this counted as H₃O⁺ less H₂O. There is none if a species has another form among the waters.", "free_energies": "All methods share the terms for nuclear motion: a rigid rotor with B3LYP-D4's unscaled harmonic vibrations, from differences of its forces, with Grimme's free-rotor entropy for modes under about 100 cm⁻¹. Small imaginary wavenumbers, which waters' nearly free turns often give, count as real. The terms include the spin's multiplicity and the symmetry number, which for a complex and its clusters is that of its donors on the nearest ideal polyhedron, halved if it's chiral and its ligand isn't. A linear complex has the whole molecule's, if that is larger. Other forms, conformers and orbital degeneracy aren't counted. Solutes are at 1 mol/L, and water is the pure liquid.", "stand_ins": "So it searched again, with a closed-shell element standing in for the centre, for the outer waters of [Hf(OH)₄(H₂O)₂], and for the outer waters of [Hf(C₆H₅O₇)(OH)(H₂O)₃]. DFT relaxed both results with the real element, and the second was taken if it was clearly lower or a new form.", "open_forms": "Where one of the free ligand's lowest forms was closed by a hydrogen bond from an acidic OH, its open conformers were searched too, and the lowest was also given outer waters, unless it lay far higher.", "energies": "Final energies are single points by PySCF, in the def2-TZVPD basis with density fitting, in SMD's continuum of water at 25 °C, with SMD18's radii for Br and I and at least 2 Å for each metal. Elements past Kr have def2's scalar-relativistic core potentials, and there is no other relativity, no spin–orbit coupling and no counterpoise correction. The second continuum is C-PCM, with 1.2 times the van der Waals radii (1.32 Å for H, and at least 2.4 Å for metals) and no surface tensions. The values in a vacuum are on the same structures. There most ions with two or more negative charges don't bind their last electrons, which only the basis holds in.", "water": "With outer waters, a water molecule's chemical potential is the step from (H₂O)₁₂ to (H₂O)₁₃, by the means of about 16 searches of each. Without them, it's that of one molecule in the continuum, at 55.34 mol/L.", "properties": "Charges, spins and Wiberg's bond orders are of ωB97M-V's orbitals in SMD, in intrinsic atomic orbitals that are built on the free atoms' Hartree–Fock orbitals. The frontier levels are that calculation's too, where the lowest empty one is often a diffuse state, and the dipole is about the centre of mass.", "tests": "Of 464 species that were searched again with twice the starts, 13 came out over 14 kJ/mol lower with outer waters, which is 2.5 powers of ten in a constant, and 13 as much higher. The largest fall was 25 kJ/mol. Of 925 searches of outer waters on ions that had several, 1 ended over 25 kJ/mol above their middle one, or the lower of two. Such a stray is left out, but wouldn't be noticed in a complex with a ligand, which nearly always has only one. In 189 reactions with no outer waters, ωB97M-V/def2-QZVPPD was 2.9 kJ/mol from the main method on average (4.2% of their free energies' mean size). In 189 reactions with no outer waters, ωB97M-V by Psi4 was 0.9 kJ/mol from the main method on average (1.3% of their free energies' mean size).", "runs": "The runs below include those on rival forms, whose warnings needn't apply to the forms that are used."}, "results": [{"model": "with 12 outer waters", "equation": "[Hf(OH)₄(H₂O)₂] + C₆H₈O₇ ⇌ [Hf(C₆H₅O₇)(OH)(H₂O)₃] + 2 H₂O", "known_error": "We found too few measured constants of this sort to check it. As a rough guide, this is the check of our binding constants. Against 553 binding constants that were measured, or follow from measured constants, ωB97M-V's values with 12 outer waters were 2.5 powers of ten off on average (50% of their mean size), with a mean error of +1.8.", "scatter": "Independent searches of one solute's outer waters scatter by about 6 kJ/mol, which here is a standard deviation of about 1.3 in the value.", "log₁₀ K of exchange": {"ωB97M-V": 14.9, "PBE0-D3(BJ)": 15.5, "r²SCAN-D4": 14.2}, "agreement": "The 3 methods agree in sign, and span 1.3, or 9% of ωB97M-V's value. They share the structures and the model of the water, whose errors aren't in that spread."}, {"model": "with no outer waters", "equation": "[Hf(OH)₄(H₂O)₂] + C₆H₈O₇ ⇌ [Hf(C₆H₅O₇)(OH)(H₂O)₃] + 2 H₂O", "known_error": "We found too few measured constants of this sort to check it. As a rough guide, this is the check of our binding constants. Against 553 binding constants that were measured, or follow from measured constants, ωB97M-V's values with no outer waters were 9.3 powers of ten off on average (185% of their mean size), with a mean error of +9.3.", "log₁₀ K of exchange": {"ωB97M-V": 13.3, "PBE0-D3(BJ)": 13.6, "r²SCAN-D4": 13.1, "LC-ωPBE-D3(BJ)": 14.6}, "agreement": "The 4 methods agree in sign, and span 1.5, or 11% of ωB97M-V's value. They share the structures and the model of the water, whose errors aren't in that spread.", "in_another_continuum": {"ωB97M-V in C-PCM": 10.3}}], "free_energy's_parts_kJ_per_mol": {"ωB97M-V energy in a vacuum": 5.1, "ωB97M-V SMD solvation": -90.0, "B3LYP-D4 nuclear motion, with spin and symmetry": 9.3, "total with no outer waters": -75.7, "ωB97M-V change to the model with outer waters": -9.3, "total with 12 outer waters": -84.9}, "species": [{"species": "[Hf(OH)₄(H₂O)₂]", "spin": "singlet", "coordination_number": 6, "shape": "distorted octahedral", "opposite_each_other": ["H₂O and OH", "H₂O and OH", "OH and OH"], "bonds_to_the_centre": [{"donor": "OH", "B3LYP-D4_lengths_Å": [2.021, 2.024, 2.038, 2.04], "ωB97M-V_bond_orders": [0.82, 0.81, 0.76, 0.76]}, {"donor": "H₂O", "B3LYP-D4_lengths_Å": [2.356, 2.368], "ωB97M-V_bond_orders": [0.29, 0.28]}], "ωB97M-V_charges_e": {"Hf": 1.69, "H₂O, on average": 0.17, "OH, on average": -0.51}, "most_positive_proton": {"on": "O", "ωB97M-V_charge_e": 0.435, "B3LYP-D4_bond_length_Å": 0.971}, "ωB97M-V_levels_eV": {"highest filled": -10.552, "lowest empty": 0.599}, "ωB97M-V_dipole_D": 15.72, "ωB97M-V_SMD_solvation_energy_kJ_per_mol": -217.2, "B3LYP-D4_zero_point_energy_kJ_per_mol": 253.5, "symmetry_number": 2, "searched": {"relaxations by the learned potential": 264, "constitutions ranked by DFT": 9, "forms that DFT began to relax": 6}, "other_forms": [{"form": "[Hf(OH)₄(H₂O)]", "spin": "singlet", "shape": "trigonal bipyramidal", "donors": {"OH": 4, "H₂O": 1}, "free_energy_above_it_with_no_outer_waters_kJ_per_mol": {"ωB97M-V": 10.7, "PBE0-D3(BJ)": 4.7, "r²SCAN-D4": 11.2, "LC-ωPBE-D3(BJ)": 7.1}}], "its_clusters_with_outer_waters": [{"hydrogen_bonds_given_to_the_outer_waters": 7, "hydrogen_bonds_taken_from_them": 5, "ωB97M-V_charge_on_them_e": 0.03, "B3LYP-D4_bonds_to_the_centre_Å": {"OH": [1.998, 2.036, 2.067, 2.097], "H₂O": [2.283, 2.369]}, "ωB97M-V_chemical_potential_less_that_with_no_outer_waters_kJ_per_mol": -18.2}, {"hydrogen_bonds_given_to_the_outer_waters": 8, "hydrogen_bonds_taken_from_them": 5, "ωB97M-V_charge_on_them_e": 0.0, "B3LYP-D4_bonds_to_the_centre_Å": {"OH": [2.013, 2.021, 2.071, 2.114], "H₂O": [2.293, 2.334]}, "ωB97M-V_chemical_potential_less_that_with_no_outer_waters_kJ_per_mol": -17.4}, {"hydrogen_bonds_given_to_the_outer_waters": 6, "hydrogen_bonds_taken_from_them": 4, "ωB97M-V_charge_on_them_e": 0.13, "B3LYP-D4_bonds_to_the_centre_Å": {"OH": [2.0, 2.057, 2.061, 2.087], "H₂O": [2.28, 2.326]}, "ωB97M-V_chemical_potential_less_that_with_no_outer_waters_kJ_per_mol": -18.5}]}, {"species": "C₆H₈O₇", "spin": "singlet", "the_ligands'_movable_protons_are_on": {"alcohol O": 1, "carboxyl O (like atom 4)": 2, "carboxyl O (like atom 2)": 1}, "most_positive_proton": {"on": "O", "ωB97M-V_charge_e": 0.437, "B3LYP-D4_bond_length_Å": 0.977}, "ωB97M-V_most_negative_donor's_charge_e": -0.63, "ωB97M-V_levels_eV": {"highest filled": -10.718, "lowest empty": 0.805}, "ωB97M-V_dipole_D": 6.27, "ωB97M-V_SMD_solvation_energy_kJ_per_mol": -93.7, "B3LYP-D4_zero_point_energy_kJ_per_mol": 398.0, "symmetry_number": 1, "searched": {"relaxations by the learned potential": 528, "constitutions ranked by DFT": 5, "forms that DFT began to relax": 12}, "other_forms": [{"form": "C₆H₈O₇", "spin": "singlet", "the_ligands'_movable_protons_are_on": {"alcohol O": 1, "carboxyl O (like atom 4)": 2, "carboxyl O (like atom 2)": 1}, "conformation": "closed by a hydrogen bond from an acidic OH to another of its oxygens", "free_energy_above_it_with_no_outer_waters_kJ_per_mol": {"ωB97M-V": 4.2, "PBE0-D3(BJ)": 1.1, "r²SCAN-D4": 2.1, "LC-ωPBE-D3(BJ)": 2.2}}], "forms_compared_with_outer_waters": {"about": "Each is from its own search, and as DFT left it. Their free energies are by ωB97M-V and the learned potential's vibrations, and are unsure by about 10 kJ/mol. ", "forms": [{"form": "C₆H₈O₇", "spin": "singlet", "the_ligands'_movable_protons_are_on": {"alcohol O": 1, "carboxyl O (like atom 4)": 2, "carboxyl O (like atom 2)": 1}, "free_energy_kJ_per_mol": 0}, {"form": "C₆H₈O₇", "spin": "singlet", "the_ligands'_movable_protons_are_on": {"alcohol O": 1, "carboxyl O (like atom 4)": 2, "carboxyl O (like atom 2)": 1}, "conformation": "closed by a hydrogen bond from an acidic OH to another of its oxygens", "free_energy_kJ_per_mol": 3}]}, "its_clusters_with_outer_waters": [{"hydrogen_bonds_given_to_the_outer_waters": 3, "hydrogen_bonds_taken_from_them": 6, "ωB97M-V_charge_on_them_e": 0.13, "ωB97M-V_chemical_potential_less_that_with_no_outer_waters_kJ_per_mol": -11.0}, {"hydrogen_bonds_given_to_the_outer_waters": 3, "hydrogen_bonds_taken_from_them": 5, "ωB97M-V_charge_on_them_e": 0.15, "ωB97M-V_chemical_potential_less_that_with_no_outer_waters_kJ_per_mol": -15.3}, {"hydrogen_bonds_given_to_the_outer_waters": 3, "hydrogen_bonds_taken_from_them": 6, "ωB97M-V_charge_on_them_e": 0.14, "ωB97M-V_chemical_potential_less_that_with_no_outer_waters_kJ_per_mol": -0.6}]}, {"species": "[Hf(C₆H₅O₇)(OH)(H₂O)₃]", "spin": "singlet", "coordination_number": 7, "shape": "distorted capped trigonal prismatic", "opposite_each_other": ["H₂O and carboxyl O (like atom 4) of C₆H₅O₇"], "bonds_to_the_centre": [{"donor": "alcohol O of C₆H₅O₇", "B3LYP-D4_lengths_Å": [2.078], "ωB97M-V_bond_orders": [0.62]}, {"donor": "carboxyl O (like atom 4) of C₆H₅O₇", "B3LYP-D4_lengths_Å": [2.114], "ωB97M-V_bond_orders": [0.56]}, {"donor": "carboxyl O (like atom 2) of C₆H₅O₇", "B3LYP-D4_lengths_Å": [2.215], "ωB97M-V_bond_orders": [0.42]}, {"donor": "OH", "B3LYP-D4_lengths_Å": [2.03], "ωB97M-V_bond_orders": [0.81]}, {"donor": "H₂O", "B3LYP-D4_lengths_Å": [2.261, 2.262, 2.264], "ωB97M-V_bond_orders": [0.37, 0.36, 0.37]}], "ωB97M-V_charges_e": {"Hf": 1.76, "C₆H₅O₇": -1.93, "H₂O, on average": 0.22, "OH": -0.48}, "the_ligands'_movable_protons_are_on": {"carboxyl O (like atom 4)": 1}, "most_positive_proton": {"on": "O", "ωB97M-V_charge_e": 0.448, "B3LYP-D4_bond_length_Å": 0.972}, "ωB97M-V_levels_eV": {"highest filled": -9.803, "lowest empty": 0.55}, "ωB97M-V_dipole_D": 22.39, "ωB97M-V_SMD_solvation_energy_kJ_per_mol": -339.3, "B3LYP-D4_zero_point_energy_kJ_per_mol": 537.5, "symmetry_number": 0.5, "searched": {"relaxations by the learned potential": 924, "constitutions ranked by DFT": 90, "forms that DFT began to relax": 19}, "other_forms": [{"form": "[Hf(C₆H₆O₇)(OH)₂(H₂O)₂]", "spin": "singlet", "shape": "pentagonal bipyramidal", "donors": {"alcohol OH of C₆H₆O₇": 1, "carboxyl O (like atom 4) of C₆H₆O₇": 1, "carboxyl O (like atom 2) of C₆H₆O₇": 1, "OH": 2, "H₂O": 2}, "the_ligands'_movable_protons_are_on": {"alcohol O, bound to the centre": 1, "carboxyl O (like atom 4)": 1}, "free_energy_above_it_with_no_outer_waters_kJ_per_mol": {"ωB97M-V": 9.4, "PBE0-D3(BJ)": 11.9, "r²SCAN-D4": 11.8, "LC-ωPBE-D3(BJ)": 11.8}}, {"form": "[Hf(C₆H₆O₇)(OH)₂(H₂O)]", "spin": "singlet", "shape": "octahedral", "donors": {"alcohol OH of C₆H₆O₇": 1, "carboxyl O (like atom 4) of C₆H₆O₇": 1, "carboxyl O (like atom 2) of C₆H₆O₇": 1, "OH": 2, "H₂O": 1}, "the_ligands'_movable_protons_are_on": {"alcohol O, bound to the centre": 1, "carboxyl O (like atom 4)": 1}, "free_energy_above_it_with_no_outer_waters_kJ_per_mol": {"ωB97M-V": 4.7, "PBE0-D3(BJ)": 0.2, "r²SCAN-D4": 7.3, "LC-ωPBE-D3(BJ)": 1.4}}], "B3LYP-D4_harmonic_wavenumbers_cm⁻¹": "27 52 67 72 74 83 98 116 133 140 147 160 175 196 203 220 221 235 239 256 273 280 300 306 315 326 330 332 354 356 380 410 430 482 512 544 557 569 584 596 606 611 621 682 724 744 828 858 906 913 938 948 962 1070 1094 1166 1201 1268 1296 1316 1340 1359 1379 1390 1399 1486 1546 1581 1584 1643 1668 1748 2948 3054 3058 3126 3158 3734 3738 3741 3810 3819 3824 3833", "B3LYP-D4_atoms_Å": "Hf 0.000 0.000 0.000; O -1.330 -1.364 0.831; C -2.328 -0.815 1.674; C -1.739 -0.532 3.069; C -0.494 0.347 3.123; O 0.205 0.514 2.041; O -0.157 0.849 4.200; C -3.497 -1.809 1.802; C -4.071 -2.288 0.483; O -3.205 -2.445 -0.512; O -5.251 -2.561 0.326; C -2.798 0.527 1.043; O -1.936 1.050 0.238; O -3.886 1.031 1.330; H -1.452 -1.499 3.515; H -2.502 -0.091 3.726; H -3.123 -2.707 2.322; H -4.307 -1.387 2.407; O 0.284 2.189 -0.503; O 2.014 0.172 -0.196; O 0.585 -2.061 -0.722; O -0.692 0.003 -2.153; H -2.301 -2.121 -0.191; H -0.486 2.729 -0.746; H 1.025 2.460 -1.069; H 2.623 -0.562 -0.037; H -0.094 -2.744 -0.858; H 1.239 -2.157 -1.434; H -0.974 -0.840 -2.549; H -1.348 0.669 -2.423", "forms_compared_with_outer_waters": {"about": "Each is from its own search, and as DFT left it. Their free energies are by ωB97M-V and the learned potential's vibrations, and are unsure by about 10 kJ/mol. ", "forms": [{"form": "[Hf(C₆H₅O₇)(OH)(H₂O)₃]", "spin": "singlet", "shape": "capped trigonal prismatic", "donors": {"alcohol O of C₆H₅O₇": 1, "carboxyl O (like atom 4) of C₆H₅O₇": 1, "carboxyl O (like atom 2) of C₆H₅O₇": 1, "H₂O": 3, "OH": 1}, "the_ligands'_movable_protons_are_on": {"carboxyl O (like atom 4)": 1}, "free_energy_kJ_per_mol": 0}, {"form": "[Hf(C₆H₅O₇)(OH)(H₂O)₄]", "spin": "singlet", "shape": "square antiprismatic", "donors": {"alcohol O of C₆H₅O₇": 1, "carboxyl O (like atom 4) of C₆H₅O₇": 1, "carboxyl O (like atom 2) of C₆H₅O₇": 1, "H₂O": 4, "OH": 1}, "the_ligands'_movable_protons_are_on": {"carboxyl O (like atom 4)": 1}, "free_energy_kJ_per_mol": 3}, {"form": "[Hf(C₆H₆O₇)(OH)₂(H₂O)₂]", "spin": "singlet", "shape": "pentagonal bipyramidal", "donors": {"alcohol OH of C₆H₆O₇": 1, "carboxyl O (like atom 4) of C₆H₆O₇": 1, "carboxyl O (like atom 2) of C₆H₆O₇": 1, "OH": 2, "H₂O": 2}, "the_ligands'_movable_protons_are_on": {"alcohol O, bound to the centre": 1, "carboxyl O (like atom 4)": 1}, "free_energy_kJ_per_mol": 38}]}, "its_clusters_with_outer_waters": [{"hydrogen_bonds_given_to_the_outer_waters": 6, "hydrogen_bonds_taken_from_them": 8, "ωB97M-V_charge_on_them_e": 0.07, "B3LYP-D4_bonds_to_the_centre_Å": {"alcohol O of C₆H₅O₇": [2.116], "carboxyl O (like atom 4) of C₆H₅O₇": [2.135], "carboxyl O (like atom 2) of C₆H₅O₇": [2.238], "OH": [2.071], "H₂O": [2.167, 2.211, 2.247]}, "ωB97M-V_chemical_potential_less_that_with_no_outer_waters_kJ_per_mol": -54.3}], "the_first_cluster's_B3LYP-D4_atoms_Å": "Hf 0.000 0.000 0.000; O -1.144 -1.363 1.145; C -2.139 -0.804 1.987; C -1.505 -0.256 3.277; C -0.332 0.700 3.110; O 0.261 0.786 1.968; O 0.049 1.351 4.096; C -3.177 -1.886 2.342; C -3.802 -2.542 1.132; O -2.991 -2.740 0.099; O -4.972 -2.895 1.081; C -2.804 0.351 1.195; O -2.047 0.858 0.290; O -3.960 0.722 1.430; H -1.121 -1.111 3.858; H -2.266 0.234 3.901; H -2.661 -2.680 2.907; H -3.971 -1.480 2.978; O 0.068 2.139 -0.686; O 2.019 0.367 -0.275; O 0.817 -2.009 -0.431; O -0.882 -0.310 -1.955; H -2.094 -2.304 0.308; H -0.739 2.575 -1.060; H 0.870 2.446 -1.180; H 2.673 -0.197 0.162; H 0.253 -2.824 -0.590; H 1.513 -2.003 -1.138; H -0.441 -0.777 -2.720; H -1.794 -0.022 -2.246; O -3.660 -2.526 -2.668; H -3.441 -2.637 -1.721; H -3.528 -1.563 -2.831; O -3.315 0.226 -2.816; H -3.434 0.763 -3.613; H -4.040 0.489 -2.180; O -6.201 -1.941 -1.326; H -5.514 -2.206 -1.969; H -5.898 -2.359 -0.495; O -0.478 -4.242 -0.988; H -0.815 -4.141 -1.911; H -1.271 -4.383 -0.447; O 2.334 2.845 3.610; H 2.515 2.745 2.664; H 1.517 2.311 3.757; O 2.563 -1.539 -2.447; H 1.834 -1.532 -3.106; H 2.543 -0.653 -2.039; O 0.231 -1.626 -3.961; H -0.324 -2.450 -3.934; H 0.098 -1.237 -4.839; O -1.396 -3.734 -3.534; H -2.280 -3.327 -3.324; H -1.565 -4.441 -4.176; O -5.296 0.696 -1.076; H -4.896 0.786 -0.186; H -5.687 -0.209 -1.095; O -2.407 3.022 -1.336; H -2.693 2.706 -2.207; H -2.576 2.261 -0.735; O 2.543 2.552 -1.686; H 2.665 2.328 -2.622; H 2.567 1.682 -1.202; O 0.199 -3.417 2.427; H -0.254 -2.678 1.957; H 0.851 -3.740 1.788"}], "run_times": ["a search by a learned potential (OrbMol-v2, with a cheap continuum), with single points by B3LYP-D4 in C-PCM water in PySCF, 2 runs (3 to 18 atoms): 18 to 164 s each on 8 vCPUs (AMD EPYC).", "relaxation of the likeliest forms by B3LYP-D4 in C-PCM water, in PySCF, 3 runs (18 to 21 atoms): 314 to 549 s each on 8 vCPUs (AMD EPYC).", "a search by a learned potential (OrbMol-v2, with a cheap continuum), with single points and forces by B3LYP-D4 in C-PCM water in PySCF (21 atoms): 214 s on 8 vCPUs (AMD EPYC).", "relaxation of the likeliest forms by B3LYP-D4 in C-PCM water, in PySCF (3 atoms): 17 s on 4 vCPUs (AMD EPYC).", "vibrations by B3LYP-D4 in C-PCM water, in PySCF, 2 runs (3 to 12 atoms): 5 to 464 s each on 4 vCPUs (AMD EPYC).", "def2-TZVPD single points in PySCF, in four functionals in SMD water, and in ωB97M-V also in C-PCM and a vacuum, 12 runs (3 to 21 atoms): 11 to 1,113 s each on 4 vCPUs (AMD EPYC, Intel Xeon).", "vibrations by B3LYP-D4 in C-PCM water, in PySCF, 4 runs (15 to 27 atoms): 211 to 1,531 s each on 16 vCPUs (AMD EPYC).", "a search for forms with more bound waters by a learned potential (OrbMol-v2, with a cheap continuum), with single points by B3LYP-D4 in C-PCM water in PySCF, 2 runs (21 to 33 atoms): 96 to 105 s each on 8 vCPUs (AMD EPYC, Intel Xeon).", "a search of outer waters by a learned potential (OrbMol-v2, with a cheap continuum), 12 runs (51 to 69 atoms): 575 to 1,660 s each on 32 vCPUs (AMD EPYC, Intel Xeon).", "relaxation with outer waters by B3LYP-D4 in C-PCM water, in PySCF, 12 runs (51 to 57 atoms): 637 to 1,266 s each on 16 vCPUs (AMD EPYC, Intel Xeon).", "a search of outer waters by a learned potential (OrbMol-v2, with a cheap continuum), with a closed-shell stand-in for the centre, 6 runs (51 to 69 atoms): 645 to 3,009 s each on 32 vCPUs (AMD EPYC, Intel Xeon).", "vibrations with outer waters by B3LYP-D4 in C-PCM water, in PySCF, 20 runs (51 to 66 atoms): 1,506 to 4,037 s each on 32 vCPUs (AMD EPYC, Intel Xeon).", "def2-TZVPD single points in PySCF, in three functionals in SMD water, 3 runs (51 atoms): 943 to 1,152 s each on 16 vCPUs (AMD EPYC, Intel Xeon).", "a search by a learned potential (OrbMol-v2, with a cheap continuum), with single points by B3LYP-D4 in C-PCM water in PySCF, 2 runs (21 to 39 atoms): 308 to 794 s each on 16 vCPUs (AMD EPYC, Intel Xeon).", "a search by a learned potential (OrbMol-v2, with a cheap continuum), with single points and forces by B3LYP-D4 in C-PCM water in PySCF, 3 runs (21 to 36 atoms): 368 to 1,363 s each on 16 vCPUs (AMD EPYC).", "def2-TZVPD single points in PySCF, in three functionals in SMD water, 6 runs (57 atoms): 830 to 1,025 s each on 32 vCPUs (AMD EPYC, Intel Xeon).", "relaxation of the likeliest forms by B3LYP-D4 in C-PCM water, in PySCF, 3 runs (33 to 36 atoms): 871 to 1,628 s each on 16 vCPUs (AMD EPYC).", "def2-TZVPD single points in PySCF, in four functionals in SMD water, and in ωB97M-V also in C-PCM and a vacuum, 4 runs (33 atoms): 826 to 1,001 s each on 16 vCPUs (AMD EPYC, Intel Xeon).", "def2-TZVPD single points in PySCF, in four functionals in SMD water, and in ωB97M-V also in C-PCM and a vacuum, 7 runs (27 to 30 atoms): 803 to 1,474 s each on 8 vCPUs (AMD EPYC, Intel Xeon).", "vibrations by B3LYP-D4 in C-PCM water, in PySCF, 2 runs (30 atoms): 1,101 to 1,365 s each on 32 vCPUs (Intel Xeon).", "relaxation with outer waters by B3LYP-D4 in C-PCM water, in PySCF, 6 runs (66 to 69 atoms): 728 to 2,103 s each on 32 vCPUs (AMD EPYC, Intel Xeon).", "def2-TZVPD single points in PySCF, in three functionals in SMD water, 3 runs (66 to 69 atoms): 943 to 1,180 s each on 60 vCPUs (Intel Xeon)."]}